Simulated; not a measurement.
{"formula": "NaSeS2", "space_group": "C2/c", "property": "band gap", "method": {"name": "HSE06, without phonons or spin–orbit coupling", "program": "dft", "known_error": "In our tests HSE06 closed several narrow gaps, of up to 0.3 eV, and an optical one of 0.75 eV. A zero can also be false where the real crystal has a lower symmetry."}, "notes": ["The calculation keeps the crystal's symmetry, so it could miss a gap that needs orbitals or charges to order, or atoms to pair."], "values": {"band_gap_eV": 0.0}, "structure": {"cell": {"a": 7.8, "b": 8.162, "c": 6.813, "beta": 116.92}, "sites": [["Na", "4e", 0, 0.1345, 0.25], ["Se", "4e", 0, 0.6969, 0.25], ["S", "8f", 0.2154, 0.1445, 0.7397]], "relaxed_in": "r²SCAN+rVV10", "starting_structure": "a calculated one from the Alexandria database"}, "ground_state": {"method": "r²SCAN+rVV10", "program": "dft", "energy_above_hull_meV_per_atom": 31, "band_gap_eV": 0.0, "magnetic_order": "none"}, "notes_on_the_results": {"notes": ["The valence and conduction bands overlap, by at least 0.56 eV."]}, "run_times": {"this_property": ["HSE06 single point with band energies (8 atoms, 100 k-points, bands at 5 k-points): 17 s on 16 vCPUs (Intel Xeon)."]}}